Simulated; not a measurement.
{"subject": "Segregation of S in place of Si to the coincidence interface of Si-terminated NiSi2(111) with N-terminated TiN(111)", "series": ["Guests in place of Si at the coincidence interface of Si-terminated NiSi2(111) with N-terminated TiN(111), in which the guest changes", "S in place of Si at the interfaces of NiSi2 (fluorite), in which the other material or the faces that meet changes"], "method": "Plane-wave PAW r²SCAN, at a cutoff of 510 eV, with no spin–orbit coupling, zero-point energy or entropy. The periodic cell has 192 sites and one guest for every 0.88 nm² of the interface, 10.1 Å from its images. Its size is fixed, and its second interface, whose atoms are held, is 16.2 Å away across the NiSi2. The learned potential PET-MAD proposed forms at the interface from 88 starts. r²SCAN relaxed 6 of those forms, mostly the likeliest to be lowest. The perfect crystal, in a cell of 96 sites, was searched likewise. Throughout, the perfect crystal included, the guest replaces one Si atom. It may prefer another sort of site, which isn't compared here. A guest beside a vacancy wasn't tried, and a large one may lie lower there. Nor was it tried on the sites of the TiN or inside that, where it may lie lower. Relaxations ran to 0.015 eV/Å, looser than the program's default, on 4 k-points with a Gaussian smearing of 0.25 eV. Each energy is a single point on 27 k-points, at a smearing of 0.15 eV, with a search for lower electronic states, extrapolated to no smearing. In those the program solves a few k-points and interpolates to the rest, which isn't its default, and the search's trials take a coarser mesh. The other cells' meshes are about as dense. The other methods are such single points on r²SCAN's lowest structures, scaled to their own volume of NiSi2: PBEsol (480 eV, lengths × 1.0007) and RPBE (480 eV, lengths × 1.0174). Neighbours are an element's atoms up to 1.25 times as far as its nearest. A segregation energy is a form's energy less that of the guest's lowest form in the perfect crystal, so a negative one means that the interface binds it. Whether the guest would dissolve or precipitate isn't tested.", "known_errors": "In our tests on 6 cases at interfaces, twice the area moved the lowest segregation energy by 0.04 eV on average (8% of the mean size, and at most 0.11 eV), and the change in the work of separation by 0.07 eV on average (8% of the mean size, and at most 0.18 eV). Harder searches on other potentials found a form over 0.05 eV lower, in the bulk or at the interface, in none of 20 random cases, and on the faces in 4 of 20. None of those tests had a compound wire or SiO2. ", "lab_check": "Too few measurements could be compared to pass or fail our segregation energies at interfaces. Against the only one, a loosely measured enthalpy at Al's interface with Al₂O₃, r²SCAN bound the guest too weakly, by 57% of the measured size.", "clean_interface": {"method": "r²SCAN", "surface_cells_of_wire_and_partner": [7, 12], "angle_between_their_shortest_lattice_vectors_deg": 10.9, "wire_strain_percent": 0, "partner_principal_strains_percent": [-2.8, -2.8], "wire_thickness_A": 16.2, "partner_thickness_A": 8.8, "wire_atoms_in_a_full_layer": 21, "wire_atoms_added_at_the_interface": 3, "wires_outer_layers": [{"atoms": 24, "spacing_from_the_partners_first_layer_A": 2.59}], "pairs_across_the_interface": {"Ni-N": {"shortest_A": 3.07}, "Ni-Ti": {"shortest_A": 3.98}, "Si-N": {"shortest_A": 1.75, "within_2.18_A": {"pairs_per_nm2": 18.2, "mean_A": 1.8}}, "Si-Ti": {"shortest_A": 2.71, "within_3.25_A": {"pairs_per_nm2": 17.1, "mean_A": 2.85}}}, "a_layer_of_the_wire": "It has 3 planes, over which its values are means. The outermost plane is 1.34 Å from the partner's first layer.", "work_of_separation_J_m2": 2.69, "parted_face": "The faces keep the interface's own arrangement or number of atoms, so they aren't both perfect.", "work_of_adhesion_against_a_perfect_face_J_m2": 2.26, "work_of_parting_one_layer_within_the_wire_J_m2": 2.46, "doubts": ["Some of these results are doubtful; see the notes after them."], "found_by": "learned potentials' searches over translations and the number of the wire's formula units, with the lowest forms relaxed in r²SCAN. The orientation and termination were chosen, and the interface was kept sharp.", "antisites": "The clean interface already has Si on a site of the crystal's Ni (1.7 Å from the plane) and Ni on a site of the crystal's Si (4.1 Å from the plane). Sites here are named by their atoms in the clean cell. So a guest or vacancy in such an atom's place is really on the other sublattice, and its binding includes that antisite's removal, while the other element in its place restores the crystal's order.", "notes_on_the_results": {"doubts": ["At this strain the bare N-terminated face is metastable. "]}}, "in_the_perfect_crystal": [{"form": "in place of Si", "r²SCAN": {"site_without_the_guest": {"neighbours": "4 Ni at a mean 2.33 Å and 6 Si at a mean 2.69 Å", "Voronoi_volume_A3": 14.0}, "guest_to_neighbours_A": {"Ni": [2.35, 2.35, 2.36, 2.36], "Si": [2.76, 2.77, 2.77, 2.77, 2.77, 2.78]}, "guest_Voronoi_volume_A3": 14.9, "largest_move_of_the_host_A": 0.08, "guest_Bader_charge_e": -0.58}}], "at_the_interface": [{"form": "in place of Si, 2.0 Å from the plane", "such_places_per_nm2": 1.14, "r²SCAN": {"site_without_the_guest": {"neighbours": "3 Ni at a mean 2.24 Å and 5 Si at a mean 2.55 Å", "Voronoi_volume_A3": 13.6}, "guest_to_neighbours_A": {"Ni": [2.18, 2.22, 2.28], "Si": [2.31, 2.56, 2.69, 2.71, 2.76], "N": [2.94, 3.06, 3.26]}, "guest_Voronoi_volume_A3": 13.9, "largest_move_of_the_host_A": 0.12, "guest_Bader_charge_e": -0.85, "segregation_energy_eV": -1.29}}, {"form": "in place of Si, 3.1 Å from the plane", "such_places_per_nm2": 1.14, "r²SCAN": {"site_without_the_guest": {"neighbours": "5 Ni at a mean 2.32 Å and 3 Si at a mean 2.64 Å", "Voronoi_volume_A3": 13.7}, "guest_to_neighbours_A": {"Ni": [2.18, 2.25, 2.27, 2.31, 2.32], "Si": [2.73, 2.76, 2.99, 3.35, 3.36]}, "guest_Voronoi_volume_A3": 13.7, "largest_move_of_the_host_A": 0.57, "guest_Bader_charge_e": -0.67, "segregation_energy_eV": -1.04}}, {"form": "in place of Si, 3.2 Å from the plane", "such_places_per_nm2": 1.14, "r²SCAN": {"site_without_the_guest": {"neighbours": "4 Ni at a mean 2.37 Å and 5 Si at a mean 2.61 Å", "Voronoi_volume_A3": 13.9}, "guest_off_that_site_A": 0.58, "guest_to_neighbours_A": {"Ni": [2.19, 2.21, 2.29], "Si": [2.59, 2.71, 2.89, 3.03, 3.14, 3.14]}, "guest_Voronoi_volume_A3": 15.6, "largest_move_of_the_host_A": 0.61, "guest_Bader_charge_e": -0.67, "segregation_energy_eV": -0.82}}, {"form": "in place of Si, 1.2 Å from the plane", "such_places_per_nm2": 1.14, "r²SCAN": {"site_without_the_guest": {"neighbours": "1 N at a mean 1.80 Å and 3 Ni at a mean 2.41 Å", "Voronoi_volume_A3": 14.2}, "guest_off_that_site_A": 0.5, "guest_to_neighbours_A": {"Ni": [2.22, 2.25, 2.26], "N": [2.6], "Si": [2.65, 2.71, 2.79, 3.13]}, "guest_Voronoi_volume_A3": 15.5, "largest_move_of_the_host_A": 0.31, "guest_Bader_charge_e": -0.54, "segregation_energy_eV": -0.74}}, {"form": "off its site, 2.0 Å from the plane, with one Si site (the roomiest) left empty 1.9 Å away", "such_places_per_nm2": 1.14, "r²SCAN": {"site_without_the_guest": {"neighbours": "4 Ni at a mean 2.36 Å and 5 Si at a mean 2.73 Å", "Voronoi_volume_A3": 15.3}, "guest_off_that_site_A": 1.87, "guest_to_neighbours_A": {"Ni": [2.2, 2.29, 2.29], "Si": [2.26, 2.69, 2.76]}, "guest_Voronoi_volume_A3": 15.6, "largest_move_of_the_host_A": 0.28, "guest_Bader_charge_e": -0.86, "segregation_energy_eV": -0.68}}, {"form": "in place of Si, 1.5 Å from the plane", "such_places_per_nm2": 1.14, "r²SCAN": {"site_without_the_guest": {"neighbours": "1 N at a mean 1.78 Å, 2 Ni at a mean 2.46 Å and 4 Si at a mean 2.73 Å", "Voronoi_volume_A3": 14.1}, "guest_off_that_site_A": 0.62, "guest_to_neighbours_A": {"Ni": [2.23, 2.25], "Si": [2.29, 2.62, 2.77], "N": [2.63, 2.97, 3.28]}, "guest_Voronoi_volume_A3": 15.2, "largest_move_of_the_host_A": 0.29, "guest_Bader_charge_e": -0.8, "segregation_energy_eV": -0.67}}], "lowest_form": {"segregation_energy_eV": {"r²SCAN": -1.29, "PBEsol": -1.1, "RPBE": -1.01}, "agreement": "The methods agree on the sign. In r²SCAN, PBEsol and RPBE the interface binds the guest. They span 0.28 eV, or 22% of the largest."}, "cohesion": {"method": "The cell is parted between its two materials by 13 Å of vacuum, with a dipole correction, and relaxed. The change in the work of separation is the guest's energy on the faces less that in its lowest form at the interface (Rice and Wang's measure), so a positive one strengthens it and a negative one embrittles it. This is ideal brittle parting, with no plasticity, and it matters only as far as the guest gathers there. r²SCAN relaxed 9 of the potential's forms on the faces. The two materials stay joined at the cell's second interface.", "lab_check": "This sort missed its lab check, of the sign of a guest's effect on adhesion. With the guest in the lowest form that counted on either face, r²SCAN (in some cases r²SCAN+rVV10) had the right sign in 12 of 13 cases where it lowers a measured adhesion, and in 6 of 11 where it raises one (3 of 11 before we found values on oxides' faces unsound, and stopped counting them). With the guest kept on the wire's face those were 9 of 13 and 9 of 11. Most of the measurements are loose, and a bare face can be far more reactive than a real one.", "doubts": ["Some of these results are doubtful; see the notes after them."], "with_the_guest_on_the_face_of_the_wire": {"form": "0.6 Å beyond the outermost plane of the face of NiSi2, with one Si site left empty 2.9 Å away", "r²SCAN": {"site_without_the_guest": {"neighbours": "3 Si at a mean 2.45 Å and 1 Ni at a mean 2.42 Å"}, "guest_off_that_site_A": 2.85, "guest_to_neighbours_A": {"Si": [2.18, 2.19]}, "largest_move_of_the_host_A": 0.76, "guest_Bader_charge_e": -1.27, "change_in_work_function_eV": 0.06, "segregation_energy_eV": -3.28}, "change_in_work_of_separation_eV_per_guest": {"r²SCAN": -2.0, "PBEsol": -1.77, "RPBE": -1.92}, "at_this_coverage": {"r²SCAN": {"J_m2": -0.36, "percent_of_the_clean_work": -13.6}}, "agreement": "The methods agree on the sign. In r²SCAN, PBEsol and RPBE it lowers the work of this parting, which may not be the easiest. They span 0.23 eV, or 12% of the largest."}, "with_the_guest_on_the_face_of_the_other_material": "No form there counted, so there's no value, though that parting may be the easier one.", "notes_on_the_results": {"doubts": ["The clean NiSi2 parts more easily within itself, so this isn't where the joint would break, and its own atoms may also gain by staying on the other face.", "So its faces are metastable, and the value of a guest that disturbs them is unsure by up to about 1.0 eV."]}}, "structure": {"about": "The lowest form at the interface, relaxed in r²SCAN, in Å, from the guest outwards. The interface is normal to z.", "cell": [[9.52, 3.298, 0.0], [-7.616, 6.596, 0.0], [-0.016, -0.353, 24.929]], "atoms": "S 0.00 0.00 0.00; Ni 1.71 1.25 -0.50; Ni -0.01 -2.17 -0.46; Ni -2.06 0.90 -0.42; Si -1.36 0.73 1.73; Si 1.91 -1.08 -1.33; Si -0.35 -2.05 1.70; Si -0.21 2.48 -1.06; Si -2.17 -1.31 -1.09; N 0.05 1.25 2.66; N -1.56 -0.89 2.48; N 1.03 -1.57 2.67; Si 1.76 1.13 -2.74; Si -0.09 -2.23 -2.73; Si 3.44 0.29 0.74; Si -2.03 1.02 -2.70; Ti -0.07 -0.38 3.90; Si 1.83 3.44 0.62; N 3.10 0.61 2.45; Si 3.47 -2.08 0.17; N -2.51 1.87 2.58; Ni -2.26 3.41 -0.37; Ni -0.15 2.24 -3.44; Ni 1.76 -1.06 -3.57; Si -4.11 -0.20 0.65; Si -0.15 0.02 -4.19; Ni -2.02 -1.17 -3.50; Si 1.87 -3.71 0.85; Ti 1.77 1.77 3.53; Si 3.64 2.22 -1.06; N -0.88 -3.59 2.50; Si -0.02 -4.35 -1.07; Si -2.33 3.46 1.75; Si -3.90 2.10 -1.19; Ti 2.71 -1.01 3.63; N 2.02 3.44 2.40; Ti -1.02 2.39 3.94; Ti -3.03 0.16 3.79; N -0.84 4.09 2.57; Ni 3.75 -2.27 -2.26; Ti 0.82 -3.21 3.83; Ti -2.06 -2.55 3.87; N -4.44 -0.35 2.42; N 1.51 0.15 4.96; Si -0.07 4.49 -2.67; Si -3.94 -2.24 -2.66; N -1.40 0.72 5.06; N 4.10 -2.17 2.66; N -0.45 -2.05 5.06; Ni 5.39 1.00 -0.38; Ni 3.70 2.15 -3.47; Si 3.72 -0.08 -4.20; Si 1.89 -3.28 -4.17; Si 1.80 3.29 -4.21; Ni -0.05 -4.40 -3.52; Ni -3.92 2.08 -3.53; Si -2.11 3.33 -4.14; Si -1.96 -3.33 -4.28; Si -3.92 -0.07 -4.24; N 0.58 2.88 4.99; Si 5.56 -1.10 -1.25; Ni -5.78 1.07 -0.43; Ti 0.88 4.50 3.76; Ti 4.69 1.24 3.54; N 2.39 -2.61 5.00; Si -0.13 2.20 -5.75; N -3.32 -1.47 4.98; Si 1.83 -1.13 -5.82; Ti -4.01 2.85 3.79; Si -2.01 -1.15 -5.80; N 3.38 2.33 4.86; Ti 0.24 1.25 6.26; Si -5.82 1.06 -2.69; Ni -0.11 -0.01 -6.50; Ti 1.13 -1.51 6.26; N 6.03 0.06 2.57; N -2.37 3.45 5.05; N 4.30 -0.37 4.94; Ti -1.71 -0.91 6.29; N -5.57 2.42 2.55; N -4.28 1.23 4.99; Ni 5.67 -1.07 -3.57; Ti -5.84 0.65 3.58; Ti 3.05 0.71 6.15; Ti 5.55 -1.45 3.87; Ti -2.66 1.80 6.28; Si 3.72 2.14 -5.77; Si -0.06 -4.42 -5.80; Ti -0.75 -3.69 6.27; Si -3.90 2.17 -5.79; Ti 2.10 3.43 6.23; Si 7.17 -0.95 1.63; Ti -0.74 4.00 6.25; N -0.12 -0.39 7.52; Ni 1.82 3.26 -6.55; Ni 3.73 -0.02 -6.60; Ni 1.82 -3.32 -6.58; Si 1.79 1.06 -7.31; Ni -2.01 3.28 -6.59; Si -0.08 -2.20 -7.32; Ni -3.90 -0.04 -6.58; Si -1.99 1.07 -7.32; Ti 3.98 -2.06 6.23; Ni -1.98 -3.35 -6.62; Ti -4.54 -0.39 6.23; Ni 7.56 -1.92 -0.38; N -1.08 2.34 7.47; N 1.82 1.80 7.50; N 2.73 -0.91 7.45; N -3.00 0.17 7.52; N -2.01 -2.59 7.47; Si 5.62 -1.13 -5.82; N 0.82 -3.17 7.52; Si 3.71 -2.22 -7.35; Si -0.08 4.35 -7.34; Ti 5.90 0.19 6.22; Si -3.89 -2.23 -7.35; Ti -5.55 2.33 6.27; N 0.86 4.49 7.49; N 7.20 -0.95 5.02; Si -0.09 -0.03 -8.84; N -7.10 1.75 4.99; Ti 1.52 0.19 8.75; N 4.66 1.30 7.47; Ti -1.45 0.74 8.76; N -3.99 2.91 7.49; Ti -0.44 -2.11 8.77; Ti 0.46 2.82 8.77; N 5.58 -1.48 7.40; Si -5.80 1.07 -7.33; Ti 2.36 -2.50 8.77; Ti -3.20 -1.49 8.78; N -5.83 0.69 7.55; Si 1.82 3.24 -8.89; Ti -2.44 3.53 8.64; Si 3.73 -0.03 -8.92; Si 1.80 -3.33 -8.91; Ti 4.41 -0.34 8.62; Si -2.00 3.27 -8.92; Si -3.88 -0.03 -8.91; Ti 3.42 2.31 8.80; Si -1.99 -3.35 -8.93; Ni 1.79 1.02 -9.62; Ni -0.11 -2.19 -9.63; Ni -1.95 1.06 -9.63; Ti -4.23 1.33 8.83; N 0.16 1.15 10.02; N 1.08 -1.40 10.02; N -1.59 -0.93 10.03; N 3.18 0.62 9.94; N -2.65 1.96 9.97; Ni -0.07 4.31 -9.67; Ni 3.68 -2.22 -9.68; N -0.85 3.91 9.81; N 2.07 3.36 9.87; Ni -3.86 -2.21 -9.68; N -0.90 -3.76 9.97; Si 1.78 -1.15 -10.53; Si -0.06 2.13 -10.53; N 3.98 -1.91 9.80; Si -1.99 -1.10 -10.53; N -4.47 -0.39 9.87; Si -0.11 -0.39 10.91; Si 3.69 2.11 -10.38; Ti 7.16 -1.06 8.63; Si -0.12 -4.39 -10.39; Si -3.84 2.16 -10.39; Ni -5.80 1.06 -9.68; N 6.03 0.11 9.80; Ti -7.17 1.78 8.83; N -5.57 2.43 9.87; Si -1.74 3.04 11.12; Si 3.68 -0.69 11.11; Si -2.28 -3.53 11.11; Si 5.63 -1.14 -10.41; Si 1.86 3.03 11.55; Si 1.80 0.97 -12.00; Si -1.91 1.08 -11.99; Si -0.15 -2.19 -12.00; Ni -0.04 1.76 12.09; Si -4.07 -0.42 11.55; Si 1.88 -3.81 11.55; Ni 1.74 -1.54 12.09; Ni -2.02 -1.43 12.09; Si -0.07 4.38 -12.08; Si 3.74 -2.28 -12.09; Ni 3.62 1.77 12.35; Ni -3.84 1.74 12.33; Ni -0.09 -4.71 12.33; Si 5.58 1.05 -12.07; Si -5.80 1.05 -12.02; Ni 5.61 -1.50 12.31"}, "run_times": ["relaxations with the learned potential PET-MAD, which propose the guest's sites, 3 runs (96 to 192 atoms): 71 to 811 s each on 16 vCPUs (AMD EPYC, Intel Xeon).", "r²SCAN relaxation, 13 runs (96 to 192 atoms): 78 to 728 s each on 8 vCPUs (AMD EPYC, AMD EPYC 9755, Intel Xeon).", "r²SCAN single point, with a search for lower electronic states, in the DFT code, 2 runs (96 atoms): 387 to 442 s each on 8 vCPUs (AMD EPYC).", "PBEsol stresses of the perfect crystal, for its lattice, in the DFT code (3 atoms): 6 s on 16 vCPUs (AMD EPYC).", "PBEsol single point, with a search for lower electronic states, in the DFT code, 2 runs (96 atoms): 169 to 231 s each on 8 vCPUs (AMD EPYC).", "RPBE stresses of the perfect crystal, for its lattice, in the DFT code (3 atoms): 6 s on 16 vCPUs (AMD EPYC).", "RPBE single point, with a search for lower electronic states, in the DFT code, 2 runs (96 atoms): 179 to 277 s each on 8 vCPUs (AMD EPYC).", "r²SCAN single point, with a search for lower electronic states, in the DFT code, 5 runs (192 atoms): 48 to 86 s each on one H100.", "r²SCAN single point, with a search for lower electronic states, in the DFT code, 6 runs (192 atoms): 704 to 2,080 s each on 16 vCPUs (Intel Xeon).", "PBEsol single point, with a search for lower electronic states, in the DFT code (192 atoms): 1,036 s on 16 vCPUs (Intel Xeon).", "PBEsol single point, with a search for lower electronic states, in the DFT code, 4 runs (192 atoms): 30 to 41 s each on one H100.", "RPBE single point, with a search for lower electronic states, in the DFT code (192 atoms): 741 s on 16 vCPUs (AMD EPYC 9755).", "RPBE single point, with a search for lower electronic states, in the DFT code, 4 runs (192 atoms): 27 to 49 s each on one H100.", "r²SCAN relaxation, 8 runs (192 atoms): 18 to 45 s each on one H100.", "r²SCAN relaxation, 11 runs (192 atoms): 342 to 2,030 s each on 16 vCPUs (AMD EPYC, Intel Xeon)."]}